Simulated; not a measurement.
{"formula": "DyVO4", "space_group": "I4_1/amd", "property": "the band gap in LAK, TASK, mTASK or HLE17, semilocal stand-ins for a hybrid", "method": {"name": "a meta-GGA made for gaps, starting from the crystal as relaxed in r²SCAN", "program": "VASP 6.6.1", "settings": {"functional": "LAK"}, "run_in": "LAK", "in_general": "Each meta-GGA is self-consistent on the ground state's structure and magnetic order, without spin–orbit coupling. In our tests against measured gaps, mean errors for s–p semiconductors and wide-gap insulators were: TASK +0.1 and −0.5 eV, mTASK +0.4 and +0.5, LAK −0.2 and −2.4, HLE17 −0.3 and −1.7, and r²SCAN −0.6 and −2.5. All were low for oxides with empty d shells, and TASK averaged −0.7 in oxides and fluorides. VASP gives the levels, and our own scripts find the band edges. Any check in GPAW calls Libxc through a wrapper of our own for LAK and HLE17, and makes some of its PAW files afresh.", "caveats": ["Our PAW files hold the 4f electrons of Dy in the core, as those of a trivalent ion, so its 4f moments and levels are left out unless a method treats that shell by name."]}, "values": {"band_gap_in_LAK_in_eV": 3.46, "excess_of_the_least_direct_gap_over_the_band_gap_in_LAK_in_eV": 0}, "structure": {"origin_choice": 2, "cell": {"a": 7.121, "c": 6.269}, "sites": [["Dy", "4a", 0, 0.75, 0.125], ["V", "4b", 0, 0.25, 0.375], ["O", "16h", 0, 0.066, 0.2007]], "relaxed_in": "r²SCAN", "starting_structure": "a measured one from the Crystallography Open Database"}, "notes_on_the_results": {"notes": ["Band gap in LAK, by VASP, on the structure that r²SCAN gave: 3.46 eV, direct, at Γ.", "Band gap in r²SCAN itself, by our DFT code in the ground state: 3.34 eV, direct, at Γ."]}, "run_times": {"this_calculation": ["VASP, LAK ground state and band-edge search (12 atoms, 4×4×4 k-mesh): 4.0 min on 16 vCPUs (AMD EPYC)."]}}